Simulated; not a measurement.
{"formula": "KAuS5", "space_group": "Ibam", "property": "point defect", "of": {"defect": "O on S's site", "site": ["S", "16k", 0.2006, 0.3608, 0.1493]}, "method": {"name": "r²SCAN supercell at one k-point, searched from several starting structures in PBEsol, corrected for its size, and set against HSE06's band edges", "program": "VASP 6.6.1, with our DFT code for the band edges and the permittivity, and pydefect 0.10.1 for the correction"}, "notes": ["O₂ is taken as no richer than at 1000 K and 1 bar, and all else is at 0 K.", "An electron that might trap itself beside it wasn't sought. Only the nearest neighbours are listed, so longer bonds may be left out. HSE06 often makes so wide a gap too narrow, by a few tenths of an eV or, in the widest, by over 2 eV, so levels may lie further from one edge or both than is given, and one just inside the true gap may be missed. The edges' error also passes into the formation energies of charged states, and of those with a shallow or localised carrier.", "The remaining notes are on the crystal's structure and ground state.", "The gap in r²SCAN is typically 20 to 30% too narrow, by our tests."], "caution": "Some of these results are doubtful; see the notes after them.", "structure": {"cell": {"a": 8.463, "b": 10.869, "c": 15.601}, "sites": [["K", "4a", 0, 0, 0.25], ["K", "4d", 0.5, 0, 0], ["Au", "8g", 0, 0.3633, 0.25], ["S", "8j", 0.0669, 0.161, 0], ["S", "16k", 0.2006, 0.3608, 0.1493], ["S", "16k", 0.2086, 0.1795, 0.1072]], "relaxed_in": "r²SCAN", "starting_structure": "a measured one from the Crystallography Open Database"}, "values": {"host_band_gap_eV": 2.62, "stable_charges": [0], "transition_levels": [], "formation_energy_with_fermi_level_at_valence_band_top_eV": {"0": 1.61, "-1": 4.48, "-2": 6.95}, "formation_energy_with_fermi_level_in_mid_gap_eV": 1.61, "growth_for_these_energies": {"favours_the_defect": "most", "chemical_potentials_from_elements_at_0_K_eV": {"O": -2.28, "S": 0.0}, "in_equilibrium_with": ["elemental S", "solid AuS from our own calculations", "solid K₂SO₄ from the Materials Project"]}}, "ground_state": {"method": "r²SCAN", "program": "our DFT code", "energy_above_hull_meV_per_atom": 0, "magnetic_order": "none"}, "notes_on_the_results": {"notes": ["Charges from +2 to −2 were calculated, in a supercell of 56 atoms whose images lie 10.4 Å apart. There, at one mean-value k-point, away from Γ, VASP relaxed 21 defect structures with PBEsol, and then, with r²SCAN, the best at each charge that the defect held. A relaxation stops, often at its first step in the second functional, once it is predicted to gain under 4 meV more in the first or 8 meV in the second, and that gain is counted. One that runs out of steps may have up to 50 meV left. The size correction (after Kumagai and Oba) uses a static permittivity of 5.6 to 8.1 by axis. Of three sites it is on the one that is lowest at a charge of 0, by 0.14 and 0.33 eV in PBEsol. Its other charges were started only there, and on another site its levels may differ.", "Aligned by the mean electrostatic potential, HSE06's valence-band top lies 0.36 eV below r²SCAN's, and its conduction-band bottom 0.26 eV above r²SCAN's, whose gap is 2.00 eV with the supercell's settings. These values leave out spin–orbit coupling, which narrows the ground state's gap by 0.06 eV. Unless it is said below, a deep level stays put while those edges move, so its depth changes by that edge's shift.", "The defect is neutral at every Fermi level, with no level in the gap. No negative state was found to be stable in the gap (though the crossing (0/−2) lies only 0.05 eV inside the conduction band).", "At a charge of 0, it has 1 S at 1.63 Å and 1 Au at 2.10 Å, where S had 1 S at 2.08 Å and 1 Au at 2.31 Å, and lies 0.3 Å off the site.", "At a charge of −2 it or the atoms near it can rearrange, but the best such structure that was found misses being stable by 0.10 eV where it comes nearest: it has 1 Au at 1.96 Å, where S had 1 S at 2.08 Å and 1 Au at 2.31 Å (of which 1 S is now 3.55 Å away), and lies 1.6 Å off the site, and one K atom has moved 1.6 Å towards the defect's site.", "These numbers aren't settled, and are only for information. With the Fermi level at the valence-band top, the formation energy came out at 2.37 eV at a charge of +1.", "With the Fermi level at the valence-band top, the formation energy is 2.66 eV at a charge of +2. By these runs that charge is never stable, and in a larger cell the defect may not keep it."], "on_the_method": {"known_error": "This sort of defect wasn't checked systematically, but donors' levels deeper than 0.1 eV were 0.4 eV from measured ones on average, and anion vacancies' 0.6 eV; formation energies were 0.5 eV off for Schottky and Frenkel pairs, nearly all in halides, and a like calculation of neutral oxygen vacancies was 0.8 eV off."}}, "run_times": {"this_property": ["Our DFT code, r²SCAN single point (28 atoms, 16 k-points): 8 s on 4 vCPUs (AMD EPYC).", "Our DFT code, HSE06 single point (28 atoms, 16 k-points): 84 s on 32 vCPUs (Intel Xeon).", "Our DFT code, r²SCAN single point with band energies (28 atoms, 36 k-points, bands at 4 k-points): 13 s on 16 vCPUs (Intel Xeon).", "Our DFT code, r²SCAN DFPT Γ-point phonons, permittivity and Born charges with their ground state (28 atoms, 24 k-points, further k-points of its own for the field's response): 2.3 min on 16 vCPUs (AMD EPYC).", "pydefect, finite-size charge corrections, 18 runs: 2 to 3 s each on 4 vCPUs, summing to 40 s.", "Its runs, timed or not, include those on the perfect crystal, and any on an element, but not those behind its hull of competing phases."]}}